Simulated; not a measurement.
{"formula": "ScCu2Au", "space_group": "I4/mmm", "property": "optical response and colour of a metal", "method": {"name": "r²SCAN", "program": "dft", "known_error": "In our tests on 21 metals, its reflectance near 633 nm missed the measured one by 4 percentage points in the median, but by 19 to 28 in copper, TiN and AuAl₂, and in an earlier test by 38 in VN."}, "notes": ["The spectrum is that of independent particles, without local fields or spin–orbit coupling. The free electrons' damping isn't calculated, but taken as 0.1 eV. The transitions between bands are smeared by 0.1 eV, and their lifetimes, which would smooth peaks and dips, are left out.", "A reflectance is a flat surface's at normal incidence, and the colour is that of its mirror reflection in daylight. They and ε are means over polarisations. The film is free-standing and has that mean ε, and the sunlight is AM1.5G. The sphere is far smaller than the wavelength, and a value for a range is a mean over photon energy. The dip is the lowest clear local minimum from 390 to 750 nm, and its place is only rough.", "r²SCAN puts the filled d bands of Cu and Au too high, so any transitions from them begin too low, in a true metal by some tenths of an eV.", "The lowest plasmon is taken as the first energy at which ε₁ rises through zero with an ε₂ under 2, or under 5 if that zero is sharp. The strongest peak of energy loss can lie far higher. Over 8 eV ε₁ often grazes zero, so the plasmon can be many eV wide, and another zero could have counted. Its energy hasn't been tested against measurement."], "values": {"unscreened_plasma_energy_of_free_electrons_eV": 5.25, "least_unscreened_plasma_energy_over_polarisations_eV": 4.03, "polarisation_of_plasmon_and_onset": "across c", "lowest_plasmon_eV": 12.77, "interband_onset_eV": null, "reflectance_percent": {"450 nm": 42, "550 nm": 48, "633 nm": 50, "650 nm": 51}, "permittivity_at_633_nm": {"ε1": -0.84, "ε2": 12}, "dip_in_reflectance": {"wavelength_nm": 450, "reflectance_percent": 42}, "interband_ε2": {"0.5 eV": 26, "0.75 eV": 25, "1 eV": 19, "1.25 eV": 21, "1.5 eV": 20, "2 eV": 12, "3 eV": 14, "5 eV": 9.4}, "plasmonic_quality_−ε1/ε2_at_633_nm": 0.07, "colour_CIELAB": {"L*": 75, "a*": -2, "b*": 5, "C*": 5}, "sunlight_absorbed_by_an_opaque_piece_percent": 44, "daylight_through_a_10_nm_film_percent": 35, "width_of_hyperbolic_range_eV": 0.0, "absorption_of_a_small_sphere_in_water_um2_per_um3": {"400 to 700 nm": 17, "700 to 1350 nm": 6.5}, "mean_interband_ε2_from_800_to_2500_nm": 22}, "structure": {"cell": {"a": 4.013, "c": 7.505}, "sites": [["Sc", "2a", 0, 0, 0], ["Cu", "4d", 0, 0.5, 0.25], ["Au", "2b", 0, 0, 0.5]], "relaxed_in": "r²SCAN", "starting_structure": "a calculated one from the Alexandria database"}, "ground_state": {"method": "r²SCAN", "program": "dft", "energy_above_hull_meV_per_atom": 85, "magnetic_order": "none"}, "notes_on_the_results": {"notes": ["The free electrons' plasma energy is 5.25 eV (5.8 across c and 4.0 along c). The plasmon is given for light polarised across c, where the crystal conducts best. That polarisation's ε₁ first rises through zero at 2.74 eV, but with an ε₂ of 9.0 that is too damped to count as a plasmon. The lowest zero that is sharp, or has little loss, is the plasmon at 12.77 eV.", "Up to 8 eV, the mean ε₂ of the transitions between bands has local peaks of 27 at 0.5 eV, 23 at 1.4 eV, 19 at 3.8 eV and 11 at 4.7 eV. For light polarised across c, the ε₂ of the transitions between bands is already over 1 at 0.3 eV, the lowest energy that is looked at, so no onset is given. A clear window, in which it stays under 1 just above the plasmon, is looked for only where the plasmon lies under 5 eV.", "At 633 nm, by axis, ε is −5.4 + 14i across c and 8.4 + 9.2i along c. Depending on the polarisation, it reflects 57% across c and 35% along c, a contrast of 22 points.", "The absorption of a small sphere of it in water has no strong, clear peak between 0.5 and 5 eV, but rises to 58 μm² per μm³ by 5 eV. The sphere's plasmon needs ε₁ near −3.5 and a small ε₂.", "From 0.93 eV to 2.73 eV, ε₁ is negative for one polarisation and positive for another, and that is the widest of several such stretches. But to count as hyperbolic it has to be larger in size than ε₂ in both, and no such range is 0.05 eV wide. Within that stretch it comes nearest at 1.84 eV, where ε is −7.9 + 16i across c and 6.2 + 9.6i along c."]}, "run_times": {"this_property": ["r²SCAN single point with independent-particle optics (4 atoms, 972 k-points, 486-point k-mesh for the optics, 60 bands, k·p interpolation between the k-points): 26 s on 4 vCPUs (Intel Xeon)."]}}